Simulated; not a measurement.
{"title": "In in place of Ge, by its depth in H-covered Ge(001)-2×1", "sort": "surface segregation", "process": "epitaxy on Ge from the vapour, or its doping, pretreatment or contamination", "equation": "In (deep) + Ge (shallow) → In (shallow) + Ge (deep)", "surface": "H-covered Ge(001)-2×1: rows of dimers, four to a cell. Each dangling bond bears H.", "series": [{"series": "surface segregation, as the dopant changes (crystal: Ge; face: (001)-2×1; cover: H; in a cell of four dimers)", "what_changes": "the dopant", "here": "In"}, {"series": "surface segregation, as the crystal changes (dopant: In; face: (001)-2×1; cover: H)", "what_changes": "the crystal", "here": "Ge, in a cell of four dimers"}, {"series": "surface segregation, as the cover changes (dopant: In; crystal: Ge; face: (001)-2×1; in a cell of four dimers)", "what_changes": "the cover", "here": "H"}, {"series": "surface segregation, as the face changes (dopant: In; crystal: Ge; cover: H)", "what_changes": "the face", "here": "(001)-2×1, in a cell of four dimers"}], "method": {"slab": "The slab has 14 atomic layers, and was built at the bulk's r²SCAN+rVV10 lattice constants. Its lowest two layers are held, as is the underside's ending of H. The top's reconstruction and cover were chosen, and weren't tested against others. The dopant was relaxed from the lattice's sites. No other form, such as an interstitial, was searched for. For this record DFT relaxed all but the 32 held atoms of the slab's 136 (InGe₁₁₁H₂₄), in a periodic cell of 11.31 by 11.31 Å at 90° (1.28 nm²) that is 32.5 Å high.", "dft": "Plane-wave PAW DFT in our DFT code, with a cutoff of 510 eV (around which the plane waves fade out), a 2×2 mesh of k-points shifted from Γ by 0.5 and 0.5 of a step, Gaussian smearing of 0.02 eV and a dipole correction. Each gas is one molecule in a box, at the same cutoff. Structures were converged on r²SCAN+rVV10's own forces, to 0.03 eV/Å unless a doubt says otherwise, by our optimiser, in which a learned potential only chooses the next point. Each energy is then a single point with a search for lower electronic states, magnetic ones included. The values in HSE06-D3(BJ), rev-vdW-DF2 and RPBE are such single points on r²SCAN+rVV10's structures, and not those methods' own minima or saddles. RPBE has no dispersion term, so can put a state that dispersion binds, as it does a large adsorbed molecule, far too high.", "search": "Each slab was relaxed by DFT from the built lattice, with no search for rebuilt forms, so a lower form may exist."}, "known_errors": ["This sort of step missed our check against measurements. Against 6 measured segregation enthalpies on Si(001) and Ge(001), r²SCAN+rVV10 was off by 0.29 eV on average (53% of their mean size), and too low in 4. On the same structures the error was 0.30 eV (53%) in HSE06-D3(BJ), 0.26 eV (47%) in rev-vdW-DF2, 0.28 eV (51%) in RPBE. Of 9 differences over 0.3 eV between those cases, r²SCAN+rVV10 had the right sign in 8, and was off by 0.39 eV (72%) on average. The references are all one laboratory's, from growth that may not have reached equilibrium, and no compound was checked.", "On our structures, mostly of non-metals, VASP's single points repeated 133 of r²SCAN+rVV10's barriers to 0.008 eV on average (1% of their mean size), and 159 reaction energies to 0.012 eV (1%). A finer k-mesh moved such values by under 0.01 eV on average (under 1%), and by 0.17 eV at most.", "Segregation energies can depend more on the k-mesh than that average, where the dopant gives a carrier. A dopant can also give its carrier to the surface's own states, and its energy then needn't have levelled off by the deep reference's layer.", "Energies are electronic ones, extrapolated to no smearing, with no zero-point, thermal or entropy terms and no spin–orbit coupling. They hold for this slab and coverage, and the slab's size wasn't varied for this case."], "values": [{"quantity": "segregation energy to the top atomic layer", "definition": "The neutral slab's energy with the In atom there, less that with it in the ninth atomic layer, so it's negative where the shallower site is favoured. There is one In atom to 128 Å² of the face, so neither state is the dilute bulk's. In a covered site the In atom starts bonded to that site's H.", "eV": {"r²SCAN+rVV10": -0.09, "HSE06-D3(BJ)": -0.08, "rev-vdW-DF2": -0.15, "RPBE": -0.21}, "agreement": "The slab's 3 methods with dispersion agree on the sign, and span 0.07 eV. RPBE, without dispersion, has the same sign as r²SCAN+rVV10."}, {"quantity": "segregation energy to the second atomic layer", "definition": "As for the value before, at this site.", "eV": {"r²SCAN+rVV10": -0.08, "HSE06-D3(BJ)": -0.06, "rev-vdW-DF2": -0.08, "RPBE": -0.09}, "agreement": "The slab's 3 methods with dispersion agree on the sign, and span 0.02 eV. RPBE, without dispersion, has the same sign as r²SCAN+rVV10."}, {"quantity": "segregation energy to the third atomic layer (between the dimer rows)", "definition": "As for the value before, at this site.", "eV": {"r²SCAN+rVV10": -0.35, "HSE06-D3(BJ)": -0.36, "rev-vdW-DF2": -0.31, "RPBE": -0.33}, "agreement": "The slab's 3 methods with dispersion agree on the sign, and span 0.05 eV, or 14% of r²SCAN+rVV10's value. RPBE, without dispersion, has the same sign as r²SCAN+rVV10."}, {"quantity": "segregation energy to the third atomic layer (under a dimer row)", "definition": "As for the value before, at this site.", "eV": {"r²SCAN+rVV10": 0.33, "HSE06-D3(BJ)": 0.34, "rev-vdW-DF2": 0.29, "RPBE": 0.28}, "agreement": "The slab's 3 methods with dispersion agree on the sign, and span 0.05 eV, or 15% of r²SCAN+rVV10's value. RPBE, without dispersion, has the same sign as r²SCAN+rVV10."}, {"quantity": "segregation energy to the fourth atomic layer (between the dimer rows)", "definition": "As for the value before, at this site.", "eV": {"r²SCAN+rVV10": -0.15, "HSE06-D3(BJ)": -0.15, "rev-vdW-DF2": -0.13, "RPBE": -0.15}, "agreement": "The slab's 3 methods with dispersion agree on the sign, and span 0.02 eV, or 13% of r²SCAN+rVV10's value. RPBE, without dispersion, has the same sign as r²SCAN+rVV10."}, {"quantity": "segregation energy to the fourth atomic layer (under a dimer row)", "definition": "As for the value before, at this site.", "eV": {"r²SCAN+rVV10": 0.3, "HSE06-D3(BJ)": 0.3, "rev-vdW-DF2": 0.26, "RPBE": 0.26}, "agreement": "The slab's 3 methods with dispersion agree on the sign, and span 0.04 eV, or 13% of r²SCAN+rVV10's value. RPBE, without dispersion, has the same sign as r²SCAN+rVV10."}, {"quantity": "segregation energy to the sixth atomic layer", "definition": "As for the value before, at this site.", "eV": {"r²SCAN+rVV10": 0.0, "HSE06-D3(BJ)": 0.0, "rev-vdW-DF2": 0.0, "RPBE": -0.01}, "agreement": "The slab's 3 methods with dispersion span 0.00 eV."}, {"quantity": "segregation energy to the top atomic layer, with that site's H gone to the gas as ½ H₂", "definition": "The energy of the slab with a bare In atom in its top layer and of half a H₂ molecule, less that of the wholly covered slab with the In atom in the ninth atomic layer.", "eV": {"r²SCAN+rVV10": -0.14, "HSE06-D3(BJ)": -0.33, "rev-vdW-DF2": -0.05, "RPBE": -0.11}, "agreement": "The slab's 3 methods with dispersion agree on the sign, and span 0.28 eV, or 200% of r²SCAN+rVV10's value. RPBE, without dispersion, has the same sign as r²SCAN+rVV10."}], "notes": ["In HSE06-D3(BJ) the total moment of 8 of the states doesn't fit the number of electrons, since levels are partly filled over the k-points. A state with a gap may lie lower in that method."], "states": {"about": "All of these are r²SCAN+rVV10's, unless a key names another method. An atom's number is its place in the cell, and a bonded neighbour is any atom within about 1.3 times the sum of the covalent radii, which at a saddle can be a mere contact. Bader's charges are left out where their basins were doubtful, and on a slab with covalent bonds between like atoms, where their signs can mislead. Löwdin's are on another scale, and are too positive by the electrons that their orbitals miss, as their mean shows. A slab's gap and edges are those of the whole thin slab at its k-points, surface states and underside included, so they aren't the material's own. Those points omit Γ, so they can overstate even the slab's gap, and serve only to compare states. Where a molecule has no bound empty level, its LUMO is a state of its box. The dipole is the whole cell's, and is positive where its positive end is on top.", "each": [{"state": "In in the top atomic layer", "formula": "InGe₁₁₁H₂₄", "forms_relaxed_by_dft": 1, "bonded_neighbours_Å": {"In6": "H135 1.73, Ge13 2.67, Ge12 2.67, Ge8 2.68"}, "loewdin_charges_e": {"In6": 0.21, "mean of all atoms": 0.03}, "gap_eV": {"r²SCAN+rVV10": 0.0, "HSE06-D3(BJ)": 0.0}, "dipole_e_Å": -0.23, "positions_Å": "In6 6.17 6.17 25.71; Ge8 8.05 8.05 25.38; Ge12 7.12 4.33 24.02; Ge13 4.33 7.12 24.02; H135 5.69 5.70 27.29"}, {"state": "In in the second atomic layer", "formula": "InGe₁₁₁H₂₄", "forms_relaxed_by_dft": 1, "bonded_neighbours_Å": {"In12": "Ge20 2.59, Ge6 2.61, Ge4 2.61, Ge22 2.64"}, "loewdin_charges_e": {"In12": 0.09, "mean of all atoms": 0.03}, "gap_eV": {"r²SCAN+rVV10": 0.0, "HSE06-D3(BJ)": 0.0}, "dipole_e_Å": -0.15, "positions_Å": "Ge4 9.19 3.31 25.46; Ge6 6.14 6.36 25.46; In12 7.07 4.24 24.28; Ge20 5.61 2.78 22.71; Ge22 8.44 5.61 22.49"}, {"state": "In in the third atomic layer (between the dimer rows)", "formula": "InGe₁₁₁H₂₄", "forms_relaxed_by_dft": 1, "bonded_neighbours_Å": {"In20": "Ge9 2.57, Ge12 2.57, Ge26 2.62, Ge27 2.62"}, "loewdin_charges_e": {"In20": 0.1, "mean of all atoms": 0.03}, "gap_eV": {"r²SCAN+rVV10": 0.0, "HSE06-D3(BJ)": 0.0}, "dipole_e_Å": -0.09, "positions_Å": "Ge9 4.09 1.26 24.13; Ge12 7.22 4.39 24.13; In20 5.66 2.83 22.82; Ge26 7.09 1.39 21.16; Ge27 4.22 4.27 21.16"}, {"state": "In in the third atomic layer (under a dimer row)", "formula": "InGe₁₁₁H₂₄", "forms_relaxed_by_dft": 1, "bonded_neighbours_Å": {"In22": "Ge30 2.57, Ge28 2.57, Ge12 2.58, Ge14 2.58"}, "loewdin_charges_e": {"In22": 0.05, "mean of all atoms": 0.03}, "gap_eV": {"r²SCAN+rVV10": 0.0, "HSE06-D3(BJ)": 0.0}, "dipole_e_Å": -0.15, "positions_Å": "Ge12 7.10 4.27 24.15; Ge14 9.87 7.05 24.15; In22 8.49 5.66 22.48; Ge28 9.96 4.19 20.97; Ge30 7.02 7.13 20.97"}, {"state": "In in the fourth atomic layer (between the dimer rows)", "formula": "InGe₁₁₁H₂₄", "forms_relaxed_by_dft": 1, "bonded_neighbours_Å": {"In27": "Ge38 2.57, Ge35 2.57, Ge21 2.59, Ge20 2.59"}, "loewdin_charges_e": {"In27": 0.07, "mean of all atoms": 0.03}, "gap_eV": {"r²SCAN+rVV10": 0.0, "HSE06-D3(BJ)": 0.0}, "dipole_e_Å": -0.02, "positions_Å": "Ge20 5.71 2.78 22.82; Ge21 2.78 5.71 22.82; In27 4.24 4.24 21.27; Ge35 2.81 2.81 19.69; Ge38 5.68 5.68 19.69"}, {"state": "In in the fourth atomic layer (under a dimer row)", "formula": "InGe₁₁₁H₂₄", "forms_relaxed_by_dft": 1, "bonded_neighbours_Å": {"In30": "Ge40 2.53, Ge38 2.53, Ge22 2.56, Ge24 2.56"}, "loewdin_charges_e": {"In30": 0.04, "mean of all atoms": 0.03}, "gap_eV": {"r²SCAN+rVV10": 0.0, "HSE06-D3(BJ)": 0.0}, "dipole_e_Å": -0.06, "positions_Å": "Ge22 8.55 5.59 22.52; Ge24 5.59 8.55 22.52; In30 7.07 7.07 21.05; Ge38 5.55 5.55 19.70; Ge40 8.59 8.59 19.70"}, {"state": "In in the sixth atomic layer", "formula": "InGe₁₁₁H₂₄", "forms_relaxed_by_dft": 1, "bonded_neighbours_Å": {"In44": "Ge52 2.54, Ge54 2.56, Ge36 2.58, Ge38 2.58"}, "loewdin_charges_e": {"In44": 0.06, "mean of all atoms": 0.03}, "gap_eV": {"r²SCAN+rVV10": 0.0, "HSE06-D3(BJ)": 0.0}, "dipole_e_Å": 0.05, "positions_Å": "Ge36 8.51 2.73 19.84; Ge38 5.56 5.68 19.84; In44 7.05 4.22 18.33; Ge52 5.60 2.77 16.82; Ge54 8.55 5.72 16.90"}, {"state": "In in the ninth atomic layer", "formula": "InGe₁₁₁H₂₄", "forms_relaxed_by_dft": 1, "bonded_neighbours_Å": {"In70": "Ge59 2.54, Ge62 2.55, Ge77 2.57, Ge76 2.57"}, "loewdin_charges_e": {"In70": 0.05, "mean of all atoms": 0.03}, "gap_eV": {"r²SCAN+rVV10": 0.0, "HSE06-D3(BJ)": 0.0}, "dipole_e_Å": 0.09, "positions_Å": "Ge59 4.18 4.18 15.54; Ge62 7.13 7.13 15.60; In70 5.67 5.67 14.11; Ge76 7.13 4.19 12.59; Ge77 4.19 7.13 12.59"}, {"state": "In in the top atomic layer, without that site's H", "formula": "InGe₁₁₁H₂₃", "forms_relaxed_by_dft": 1, "bonded_neighbours_Å": {"In6": "Ge13 2.57, Ge12 2.57, Ge8 2.64"}, "loewdin_charges_e": {"In6": 0.29, "mean of all atoms": 0.03}, "gap_eV": {"r²SCAN+rVV10": 0.9, "HSE06-D3(BJ)": 1.24}, "band_edges_from_the_vacuum_eV": {"r²SCAN+rVV10": {"highest_filled": -4.41, "lowest_empty": -3.51}, "HSE06-D3(BJ)": {"highest_filled": -4.54, "lowest_empty": -3.29}}, "dipole_e_Å": 0.2, "positions_Å": "In6 6.29 6.29 25.17; Ge8 8.15 8.15 25.33; Ge12 7.19 4.19 24.00; Ge13 4.19 7.19 24.00"}, {"state": "H₂ in the gas", "formula": "H₂", "bonded_neighbours_Å": {"H1": "H2 0.74"}, "loewdin_charges_e": {"H1": 0.04, "mean of all atoms": 0.04}, "homo_lumo_gap_eV": {"r²SCAN+rVV10": 10.91, "HSE06-D3(BJ)": 11.48}}]}, "run_times": ["r²SCAN+rVV10 relaxation in our DFT code, with the learned potential PET-MAD choosing the steps, 8 runs (136 atoms): 338 to 1,079 s each on 32 vCPUs (AMD EPYC, Intel Xeon).", "r²SCAN+rVV10 single point in our DFT code, with a search for lower electronic states, 8 runs (136 atoms): 207 to 684 s each on 32 vCPUs (AMD EPYC, AMD EPYC 9755, Intel Xeon).", "r²SCAN+rVV10 relaxation in our DFT code, with the learned potential PET-MAD choosing the steps (135 atoms): 356 s on 16 vCPUs (Intel Xeon).", "r²SCAN+rVV10 single point in our DFT code, with a search for lower electronic states (135 atoms): 949 s on 16 vCPUs (Intel Xeon).", "r²SCAN+rVV10 relaxation of a molecule in our DFT code, with the learned potential PET-MAD choosing the steps (2 atoms): 15 s on 8 vCPUs (AMD EPYC).", "r²SCAN+rVV10 single point of a molecule in our DFT code, with a search for lower electronic states (2 atoms): 18 s on 8 vCPUs (AMD EPYC).", "rev-vdW-DF2 single point in our DFT code, with a search for lower electronic states, 8 runs (136 atoms): 147 to 298 s each on 32 vCPUs (AMD EPYC, AMD EPYC 9755, Intel Xeon).", "RPBE single point in our DFT code, with a search for lower electronic states, 8 runs (136 atoms): 116 to 381 s each on 32 vCPUs (AMD EPYC, Intel Xeon).", "HSE06-D3(BJ) single point in our DFT code, with a search for lower electronic states, 8 runs (136 atoms): 568 to 929 s each on 60 vCPUs (AMD EPYC, Intel Xeon).", "rev-vdW-DF2 single point in our DFT code, with a search for lower electronic states (135 atoms): 577 s on 16 vCPUs (AMD EPYC 9755).", "RPBE single point in our DFT code, with a search for lower electronic states (135 atoms): 355 s on 16 vCPUs (Intel Xeon).", "HSE06-D3(BJ) single point in our DFT code, with a search for lower electronic states (135 atoms): 1,244 s on 32 vCPUs (AMD EPYC 9755).", "rev-vdW-DF2 single point of a molecule in our DFT code, with a search for lower electronic states (2 atoms): 9 s on 8 vCPUs (AMD EPYC).", "RPBE single point of a molecule in our DFT code, with a search for lower electronic states (2 atoms): 6 s on 8 vCPUs (AMD EPYC).", "HSE06-D3(BJ) single point of a molecule in our DFT code, with a search for lower electronic states (2 atoms): 9 s on 8 vCPUs (AMD EPYC).", "ωB97M-V single point of a molecule in our DFT code, with a search for lower electronic states (2 atoms): 22 s on 8 vCPUs (AMD EPYC)."]}